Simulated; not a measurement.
{"formula": "SrO", "space_group": "Fm-3m", "property": "surface energy and band edges", "of": {"face": "(2 1 0)", "termination": "SrO, with SrO at 1.15 Å beneath it as cut"}, "method": {"name": "r²SCAN on a slab, with HSE06 for the band edges that are marked so", "program": "dft", "known_error": "In our tests on ten faces, ionisation energies were on average 0.4 eV off in HSE06 and 0.8 in r²SCAN, and up to 1.1 and 1.7 too low (MgO), and seven faces' affinities 0.3 and 0.4 eV off on average, and up to 0.9 and 1.2; the surface energy is untested."}, "notes": ["The band edges are the crystal's own, and leave out the face's states in the gap.", "The cut breaks 20.2 Sr–O (2.58 Å) bonds per nm², for the two new faces together.", "The slab is bare and stoichiometric. A learned potential (PET-OMat) chose its cut and starting positions, from which r²SCAN relaxed it, with its middle held. A reconstruction may have been missed.", "The remaining notes are on the crystal's structure and ground state.", "The gap in r²SCAN is typically 20 to 30% too narrow, by our tests."], "caution": "The crystal's structure or ground state is in some doubt; see the notes after the results.", "structure": {"cell": {"a": 5.16}, "sites": [["Sr", "4a", 0, 0, 0], ["O", "4b", 0.5, 0.5, 0.5]], "relaxed_in": "r²SCAN", "starting_structure": "a measured one from the Crystallography Open Database", "slab": {"atoms": 38, "thickness_A": 21.9, "surface_cell": {"a": 5.16, "b": 6.32, "gamma": 114.1}}}, "values": {"surface_energy_J_per_m2": 0.99, "ionisation_energy_eV": 3.98, "electron_affinity_eV": 0.18, "ionisation_energy_hse06_eV": 4.59, "electron_affinity_hse06_eV": -0.2, "gap_at_face_eV": 2.8, "filled_surface_states_above_valence_top_eV": 0.29, "empty_surface_states_below_conduction_bottom_eV": 0.71, "tensile_surface_stress_averaged_over_directions_N_per_m": 0.6, "outer_atoms_move_out_from_slab_middle_A": {"Sr": -0.07, "O": -0.16}}, "measured": ["Measured on SrO (Fm-3m): electron affinity 1 eV."], "ground_state": {"method": "r²SCAN", "program": "dft", "energy_above_hull_meV_per_atom": 0, "magnetic_order": "none"}, "notes_on_the_results": {"notes": ["Another cut of this face gives 1.03 J/m².", "The remaining notes are on the crystal's structure and ground state.", "Learned potentials relaxed some other structures of this formula and put them higher, and DFT didn't calculate them, so one may still be lower."]}, "run_times": {"this_property": ["The learned potential PET-OMat, screening and relaxations of candidate slabs, 3 runs (at most 128 atoms): from 22 s to 42 s (both of those: 1 face) on 16 vCPUs, summing to 98 s.", "r²SCAN relaxation in a fixed cell, 2 runs (25 k-points, cell with vacuum, 3 steps): 10 s (12 atoms) and 21 s (16 atoms) on 4 vCPUs (AMD EPYC).", "r²SCAN relaxation in a fixed cell, 8 runs (cell with vacuum): from 11 s (18 atoms, 20 k-points, 3 steps) to 2.9 min (56 atoms, 8 k-points, 4 steps) on 16 vCPUs, summing to 8.2 min.", "r²SCAN single point, 14 runs: from 1 s (2 atoms, 360 k-points) to 26 s (24 atoms, 24 k-points, cell with vacuum) on 4 vCPUs (AMD EPYC), summing to 2.4 min.", "r²SCAN single point, 6 runs (cell with vacuum): from 11 s (38 atoms, 16 k-points) to 69 s (76 atoms, 8 k-points) on 16 vCPUs, summing to 3.1 min.", "r²SCAN single point with band energies, 3 runs: from 1 s (2 atoms, 5×5×5 k-mesh, bands at 1 k-point) to 27 s (16 atoms, 36 k-points, bands at 23 k-points, cell with vacuum) on 4 vCPUs (AMD EPYC), summing to 29 s.", "r²SCAN single point with band energies, 4 runs (cell with vacuum): from 13 s (24 atoms, 24 k-points, bands at 33 k-points) to 3.4 min (76 atoms, 8 k-points, bands at 18 k-points) on 16 vCPUs, summing to 5.2 min.", "HSE06 single point with band energies (2 atoms, 5×5×5 k-mesh, bands at 2 k-points): 3 s on 16 vCPUs (Intel Xeon).", "HSE06 single point, 5 runs (cell with vacuum): from 28 s (12 atoms, 16 k-points) to 53 min (56 atoms, 6 k-points) on 16 vCPUs, summing to 60 min.", "Together these used 21 vCPU-hours.", "These runs were for 5 cuts of its faces together."]}}